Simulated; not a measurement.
{"formula": "SrLaPt2", "space_group": "Amm2", "property": "relaxed structure and formation energy", "method": {"name": "r²SCAN", "program": "our DFT code", "known_error": "On alloys and other crystals with few anions or none in our tests, it missed measured formation enthalpies by 0.05 eV per atom and volumes by 1.5% on average. Its competing phases and elements may have used one too. Put on one zero, their energies agreed within 0.13 meV per atom in nine of ten, but about one magnetic run in fifty ended in another state."}, "notes": ["A learned potential took the relaxation's first steps, and DFT finished it. No distortion of lower symmetry was looked for, except any that an order of spins or orbitals brings, so the crystal may be unstable against one.", "The values with spin–orbit coupling rest on a further run, with no atom moved. All the others leave it out. In our tests on six compounds, our DFT code and VASP differed by 0.01 eV per atom on average in the coupling's effect on the formation energy.", "The hull is built from a list of measured and predicted phases of these elements, in the same method. Most of those were relaxed by a learned potential and then loosely by DFT, which in a few left the potential's cell as it was.", "In our tests the cohesive energies of 22 transition metals missed by 0.4 eV per atom on average, and a compound carries its elements' errors in proportion.", "The states at the Fermi level are averaged over about 0.1 eV.", "A label such as Pt1 counts that element's sites, in the structure's order.", "The formation energy is relative to fcc Sr (ferromagnetic in r²SCAN, unlike the real metal; the moments lower that metal by about 8 meV per Sr atom), double hcp La and fcc Pt."], "values": {"formation_energy_eV_per_atom": -1.075, "energy_above_hull_meV_per_atom": 34, "cohesive_energy_eV_per_atom": 5.35, "band_gap_eV": 0.0, "states_at_fermi_level_per_eV_per_atom": 0.54, "unenhanced_sommerfeld_coefficient_mJ_per_K2_per_mol_of_atoms": 1.27, "density_g_per_cm3": 9.97, "volume_Å3_per_atom": 25.68, "magnetic_order": "none", "formation_energy_with_spin_orbit_eV_per_atom": -1.02, "band_gap_with_spin_orbit_eV": 0.0, "states_at_fermi_level_with_spin_orbit_per_eV_per_atom": 0.54, "dimensions_of_bonding": 3, "is_polar": true, "nearest_neighbours_Å": {"Pt–Pt": 2.92, "La–Pt": 3.08, "Sr–Pt": 3.09}, "neighbours": {"Sr": "7 Pt (1 at 3.09, 4 at 3.11 and 2 at 3.24 Å)", "La": "7 Pt (4 at 3.08, 2 at 3.15 and 1 at 3.20 Å)", "Pt1": "2 Pt at 2.92 Å, 4 La at 3.08 Å and 3 Sr (1 at 3.09 and 2 at 3.24 Å)", "Pt2": "2 Pt at 2.92 Å, 4 Sr at 3.11 Å and 3 La (2 at 3.15 and 1 at 3.20 Å)"}, "shortest_distances_of_other_pairs_Å": {"Sr–La": 3.82}, "lowest_mixture_of_other_formulas": [{"formula": "LaPt", "space_group": "Cmcm", "share_of_atoms": 0.5, "formation_energy_eV_per_atom": -1.273, "structure_is_from": "the Materials Project"}, {"formula": "SrPt", "space_group": "P6_3/mmc", "share_of_atoms": 0.5, "formation_energy_eV_per_atom": -0.902, "structure_is_by_analogy": true}], "energy_above_that_mixture_meV_per_atom": 13}, "structure": {"cell": {"a": 4.503, "b": 4.063, "c": 11.231}, "sites": [["Sr", "2a", 0, 0, 0], ["La", "2b", 0.5, 0, 0.2744], ["Pt", "2a", 0, 0, 0.7246], ["Pt", "2b", 0.5, 0, 0.5597]], "relaxed_in": "r²SCAN", "before_relaxation": {"source": "a calculated one from the Alexandria database", "space_group": "Amm2", "cell": {"a": 4.548, "b": 4.062, "c": 11.272}, "sites": [["Sr", "2a", 0, 0, 0], ["La", "2b", 0.5, 0, 0.2742], ["Pt", "2a", 0, 0, 0.7255], ["Pt", "2b", 0.5, 0, 0.5616]]}}, "notes_on_the_results": {"notes": ["The crystal lies 34 meV per atom above another structure of this formula, one built by analogy with a form of SrLaGa₂, in space group P2_1/m. That structure has a formation energy of −1.109 eV per atom and 25.9 Å³ per atom, and is listed with 8 atoms in its primitive cell. On its own mesh of k-points, that structure's gap is zero in r²SCAN.", "The relaxed crystal is itself among the listed phases, one from Alexandria.", "No lower state came from starting with parallel or opposed spins."]}, "run_times": {"relaxation_and_ground_state": ["The learned potential PET-MAD, first guess at the structure, which DFT may not use (4 atoms): 13 s on 4 vCPUs (AMD EPYC).", "Our DFT code, r²SCAN single point, 8 runs: from 10 s (4 atoms, 320 k-points, light settings) to 38 s (8 atoms, 160 k-points, spin-polarised, light settings) on 4 vCPUs (AMD EPYC), summing to 2.7 min.", "Our DFT code, r²SCAN single point, 2 runs (8 atoms, 192 k-points, spin-polarised, light settings): 17 to 18 s each on 16 vCPUs (AMD EPYC).", "Our DFT code, r²SCAN relaxation (4 atoms, 420 k-points, 5 steps): 22 s on 4 vCPUs (AMD EPYC).", "Our DFT code, r²SCAN relaxation (4 atoms, 2,112 k-points, 5 steps): 34 s on 16 vCPUs (AMD EPYC).", "Our DFT code, r²SCAN single point with band energies (4 atoms, 480 k-points, bands at 351 k-points): 26 s on 4 vCPUs (AMD EPYC).", "Our DFT code, r²SCAN single point with density of states (4 atoms, 1,500 k-points): 34 s on 4 vCPUs (AMD EPYC).", "Our DFT code, r²SCAN+SOC single point with density of states (4 atoms, 1,500 k-points): 31 s on 16 vCPUs (AMD EPYC).", "Together these used 44 vCPU-minutes."]}}